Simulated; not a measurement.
{"fragment": "CH3CH2CH3", "formula": "C3H8", "face": "CoSi₂(111)", "about": "Part of a network of reactions for the thermal atomic layer deposition of CoSi2 on itself. The slab was cut from the crystal at rev-vdW-DF2's lattice (a = 5.349 Å), and is 10.7 Å thick, with its lowest 50% of atoms held and Si outermost. In rev-vdW-DF2 it had the lowest surface energy of 18 endings of 9 low-index faces that aren't polar, each in its smallest cell, at chemical potentials midway between those of the film's equilibria with its two neighbouring solids. In rev-vdW-DF2's tests of this slab with Cl, CO and an adatom, a finer k-mesh than the energies' moved an energy of adsorption by up to 0.02 eV (1.6%), a wider cell (where the site was the same) by 0.01 eV (1.2%), and more held layers by 0.09 eV (7.5%), where the percentages are of those energies' mean size.", "method": "Plane-wave PAW DFT. rev-vdW-DF2 made the structures and vibrations, from starts that learned potentials proposed, and r²SCAN+rVV10, optB88-vdW and RPBE are single points on those structures. optB88-vdW is close kin to rev-vdW-DF2, so their agreement shows little, and RPBE has no dispersion, so it binds large fragments too weakly. A star marks what is adsorbed. Each fragment is alone in its cell on a clean face, where a film that grows is crowded and rough. Energies are electronic, with no zero-point energy unless they say so. The slab is Co36Si72, with its lowest 54 atoms held, in a cell of 1.12 nm² by 27.5 Å, with a dipole correction. Its k-mesh is 2×2 shifted for structures and 3×3 shifted for energies, which are extrapolated from a Gaussian smearing of 0.2 eV. Each energy had a search for lower electronic states. rev-vdW-DF2's also tested for a magnet, and the other methods have spin only where it found one. Free molecules and solids were relaxed in rev-vdW-DF2 too, in cells and meshes of their own, and each method has one cutoff for them and the slab. Atoms count as bonded within 1.22 times the sum of their covalent radii plus 0.1 Å, and hollows of different stacking aren't told apart. Wavenumbers are with the slab held still, so by the reduced mass the stretch of a bond to one of its atoms is too low, by up to about half where that atom is much the lighter.", "search": "The learned potential PET-MAD relaxed 112 starts, which were made by docking it at random sites. It then tried 64 changes to the lowest. Another learned potential relaxed 144 more starts. DFT relaxed 5 of the proposed structures.", "known_errors": ["Against 9 binding energies of H, O and small molecules on Ru, Rh and Ir, derived from measurements, the mean absolute error was 0.33 eV (29% of the mean size) in rev-vdW-DF2, 0.49 (43%) in r²SCAN+rVV10, 0.33 (29%) in optB88-vdW and 0.29 (25%) in RPBE. In rev-vdW-DF2, all of them were too strong. RPBE's error is mostly that of NH₃ and two alkanes, which it binds too weakly or not at all. In rev-vdW-DF2, 7 differences between them of over 0.2 eV (0.61 on average) were 25% off, and 100% had the right sign. So rev-vdW-DF2 missed our pass mark (0.2 eV and 25%, with differences under 50% off and 85% right in sign). Trends between faces are barely tested. No measured case had a halogen, a precursor or a large ligand, or was on Mo or a compound.", "A random 75 early fragments were searched again, about three times as hard and from another seed. In rev-vdW-DF2 that found a state over 0.1 eV lower (3% of a mean formation energy) in 6 of them, by at most 0.8 eV. The larger ones among them had had about 50 to 65 starts on PET-MAD, where later ones have 112."], "adsorption_energy_eV": {"reaction": "CH3CH2CH3(g) → CH3CH2CH3*", "rev-vdW-DF2": -0.29, "r²SCAN+rVV10": -0.3, "optB88-vdW": -0.37, "RPBE": 0.15, "range": "0.52 eV, 187% of their mean size (0.08 eV without RPBE)", "signs": "differ, but only by RPBE's"}, "formation_energy_eV": {"reaction": "3 CH4(g) → CH3CH2CH3* + 2 H2(g)", "rev-vdW-DF2": 1.04, "r²SCAN+rVV10": 1.21, "optB88-vdW": 0.97, "RPBE": 1.75, "range": "0.78 eV, 63% of their mean size (0.24 eV without RPBE)", "signs": "agree"}, "desorption": {"about": "Whole, by detailed balance with an ideal gas, assuming that every collision sticks with no barrier, on 15 sites a nm². It may react sooner. The adsorbate's atoms vibrate harmonically on a rigid slab, with imaginary modes and those under 50 cm⁻¹ raised to that, which understates the entropy of what is loosely bound.", "°C": [200, 300, 400], "rev-vdW-DF2_zero_point_change_on_adsorbing_eV": 0.01, "free_energy_of_adsorption_at_10_Pa_eV": {"rev-vdW-DF2": [0.79, 1.0, 1.21], "r²SCAN+rVV10": [0.78, 0.99, 1.2], "optB88-vdW": [0.71, 0.92, 1.13]}, "log10_rate_constant_per_s": {"rev-vdW-DF2": [12.5, 12.8, 13.1], "r²SCAN+rVV10": [12.4, 12.8, 13.0], "optB88-vdW": [11.7, 12.2, 12.5], "range": [0.8, 0.6, 0.6]}, "unbound_at_this_structure_or_too_weakly_bound_for_a_rate_in": ["RPBE"]}, "in_rev-vdW-DF2": {"bonded": "no bond to the slab", "bonds_to_the_slab_Å": "none, and the nearest contact is 3.16 Å", "own_bonds_Å": {"C1–C5": 1.53, "C5–C8": 1.53}, "bader_charge_e": -0.04, "bader_charges_e": {"C1": 0.02, "C5": 0.07, "C8": 0.02}, "work_function_eV": {"clean": 5.15, "with_it": 5.07}, "largest_move_of_a_slab_atom_Å": 0.02, "wavenumbers_cm-1": "33 47 51 67 82 101 224 277 363 719 860 878 900 1042 1139 1165 1270 1319 1349 1367 1427 1431 1438 1449 1453 2904 2915 2918 2940 2974 2983 2995 2997", "structure_Å": "C1 0.00 0.00 3.48; H2 0.57 -0.37 2.60; H3 0.52 -0.35 4.38; H4 -0.99 -0.48 3.45; C5 -0.10 1.52 3.46; H6 -0.65 1.85 2.56; H7 -0.70 1.87 4.32; C8 1.27 2.20 3.48; H9 1.87 1.89 2.61; H10 1.19 3.30 3.46; H11 1.84 1.92 4.39"}, "run_times": ["a search for a fragment's poses with the learned potential PET-MAD (119 atoms): 630 s on 16 vCPUs (AMD EPYC).", "relaxations with a learned potential, and not DFT (119 atoms): 34 s on one shared H100.", "rev-vdW-DF2 relaxation of a slab, 6 runs (108 to 119 atoms): 32 to 317 s each on 16 vCPUs (AMD EPYC).", "rev-vdW-DF2 single point on a slab, with a search for lower electronic states, 3 runs (108 to 119 atoms): 19 to 341 s each on 16 vCPUs (AMD EPYC).", "r²SCAN+rVV10 single point on a slab, with a search for lower electronic states, 2 runs (108 to 119 atoms): 115 to 211 s each on 16 vCPUs (AMD EPYC).", "optB88-vdW single point on a slab, with a search for lower electronic states, 2 runs (108 to 119 atoms): 45 to 84 s each on 16 vCPUs (AMD EPYC).", "RPBE single point on a slab, with a search for lower electronic states, 2 runs (108 to 119 atoms): 34 to 78 s each on 16 vCPUs (AMD EPYC).", "rev-vdW-DF2 force constants of an adsorbate by finite differences in the DFT code, 2 runs (119 atoms): 669 to 724 s each on 16 vCPUs (AMD EPYC)."]}